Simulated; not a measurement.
{"series": "ZrO2 with 6 X on cation sites, in a cell of 32 formula units, stress-free", "what_changes": "the element X", "about": "These values are gathered from the members' own records, and the series may have further members that aren't given here. A pair of members is compared in the methods that have both. The methods disagree on it if two put it in opposite orders, each by more than any stated margin, and it's otherwise too close to tell if one is within that margin. Signs are counted likewise. A percentage is null where the mean size is within the margin. Agreement between methods doesn't show that they're right.", "quantities": [{"quantity": "the monoclinic (P2₁/c) phase's energy over the polar phase's, in meV per formula unit"}, {"quantity": "the tetragonal (P4₂/nmc) phase's energy over the polar phase's, in meV per formula unit"}, {"quantity": "the polar phase's gap, in eV", "methods_and_checks": ["DFT, from structures that the learned potential PET-MAD proposed. Each semilocal functional has its own relaxations, and any other method is a single point on those of r²SCAN+rVV10. The gap counts a defect's level. The nearest checks against measurements follow. The HSE06 gap, against a film of Hf0.5Zr0.5O2: 6% too high on 1 value (mark 10%). This met our marks."], "agreement": {"margin": 0.03, "all methods": {"on_each_pair's_order": {"agree": 3, "disagree": 0}}, "r²SCAN against r²SCAN+rVV10": {"on_each_pair's_order": {"agree": 3, "disagree": 0}, "mean_difference": 0.0367, "mean_absolute_difference_as_percent_of_the_mean_size": 1.8}, "PBEsol against r²SCAN+rVV10": {"on_each_pair's_order": {"agree": 3, "disagree": 0}, "mean_difference": -0.46, "mean_absolute_difference_as_percent_of_the_mean_size": 14.5}, "LDA against r²SCAN+rVV10": {"on_each_pair's_order": {"agree": 3, "disagree": 0}, "mean_difference": -0.447, "mean_absolute_difference_as_percent_of_the_mean_size": 14.1}, "HSE06 against r²SCAN+rVV10": {"on_each_pair's_order": {"agree": 3, "disagree": 0}, "mean_difference": 1.28, "mean_absolute_difference_as_percent_of_the_mean_size": 40.5}}}, {"quantity": "the barrier to uniform reversal by the tetragonal structure, in meV per formula unit"}, {"quantity": "the barrier to uniform reversal across the cation planes, in meV per formula unit"}, {"quantity": "the barrier on the lowest free path found, in meV per formula unit"}, {"quantity": "the polarisation that reverses by the tetragonal structure, in μC/cm²", "methods_and_checks": ["DFT, from structures that the learned potential PET-MAD proposed. Each semilocal functional has its own relaxations, and any other method is a single point on those of r²SCAN+rVV10. The nearest checks against measurements follow, for r²SCAN+rVV10. The polarisation by the tetragonal route, against spontaneous ones inferred from Y-doped HfO2 films: 12% off on 3 values (mark 20%). This met our marks. That polarisation, against √3 times the remanent one of (111) HfO2 films with Ce, Y or Zr: 2.1 times as large on 5 values (mark 20%); the changes are 46% off; 2 of 2 go the right way. This missed our marks. A remanent value counts only the part of a film that is polar and switches."], "agreement": {"margin": 0.3, "all methods": {"on_each_pair's_order": {"agree": 2, "disagree": 1}}, "r²SCAN against r²SCAN+rVV10": {"on_each_pair's_order": {"agree": 2, "disagree": 1}, "mean_difference": -4.93, "mean_absolute_difference_as_percent_of_the_mean_size": 10.9}, "PBEsol against r²SCAN+rVV10": {"on_each_pair's_order": {"agree": 3, "disagree": 0}, "mean_difference": 1.43, "mean_absolute_difference_as_percent_of_the_mean_size": 3.8}, "LDA against r²SCAN+rVV10": {"on_each_pair's_order": {"agree": 3, "disagree": 0}, "mean_difference": 4.6, "mean_absolute_difference_as_percent_of_the_mean_size": 12.1}}}, {"quantity": "the polarisation that reverses across the cation planes, in μC/cm²", "methods_and_checks": ["DFT, from structures that the learned potential PET-MAD proposed. Each semilocal functional has its own relaxations, and any other method is a single point on those of r²SCAN+rVV10. The nearest checks against measurements follow, for r²SCAN+rVV10. The polarisation by the tetragonal route, against spontaneous ones inferred from Y-doped HfO2 films: 12% off on 3 values (mark 20%). This met our marks. That polarisation, against √3 times the remanent one of (111) HfO2 films with Ce, Y or Zr: 2.1 times as large on 5 values (mark 20%); the changes are 46% off; 2 of 2 go the right way. This missed our marks. A remanent value counts only the part of a film that is polar and switches."], "agreement": {"margin": 0.3, "all methods": {"on_each_pair's_order": {"agree": 1, "disagree": 2}}, "r²SCAN against r²SCAN+rVV10": {"on_each_pair's_order": {"agree": 2, "disagree": 1}, "mean_difference": 3.83, "mean_absolute_difference_as_percent_of_the_mean_size": 5.2}, "PBEsol against r²SCAN+rVV10": {"on_each_pair's_order": {"agree": 2, "disagree": 1}, "mean_difference": -0.767, "mean_absolute_difference_as_percent_of_the_mean_size": 2.1}, "LDA against r²SCAN+rVV10": {"on_each_pair's_order": {"agree": 2, "disagree": 1}, "mean_difference": -1.77, "mean_absolute_difference_as_percent_of_the_mean_size": 5.9}}}]}